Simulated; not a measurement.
{"formula": "Cu3NbS4", "space_group": "P-43m", "property": "effective masses", "method": {"name": "r²SCAN without spin–orbit coupling or phonons, as the bare bands' conductivity masses, averaged over each edge's carriers at 300 K", "program": "The DFT code and BoltzTraP2 26.3.1", "known_error": "In our tests against HSE06 with spin–orbit coupling, r²SCAN's mean masses were 8% off for the electrons of 12 semiconductors and 13% off for the holes of nine, which were mostly too light."}, "notes": ["The distance to the next band is the least at one k-point, among the states within 0.1 eV of the edge.", "Spin–orbit coupling splits a degenerate valence top, and in our tests on nine cubic crystals made the holes' density-of-states mass 1.8 times lighter.", "The remaining notes are on the crystal's structure and ground state.", "r²SCAN puts Cu's and Ag's filled d levels too high, so such a compound's gap is typically 0.6 to 1.1 eV too narrow, and can close."], "values": {"electron_mass_mₑ": 1.3, "electron_density_of_states_mass_mₑ": 2.7, "effective_density_of_conduction_states_at_300_K_per_cm3": 1.1e+20, "conduction_bottom_at": "X", "distance_to_the_next_conduction_band_eV": 0.54, "hole_mass_mₑ": 0.98, "hole_density_of_states_mass_mₑ": 2.3, "effective_density_of_valence_states_at_300_K_per_cm3": 8.5e+19, "valence_top_at": "R", "distance_to_the_next_valence_band_eV": 0.0}, "structure": {"cell": {"a": 5.485}, "sites": [["Cu", "3c", 0, 0.5, 0.5], ["Nb", "1b", 0.5, 0.5, 0.5], ["S", "4e", 0.2568, 0.2568, 0.2568]], "relaxed_in": "r²SCAN", "starting_structure": "a measured one from the Crystallography Open Database"}, "ground_state": {"method": "r²SCAN", "program": "dft", "energy_above_hull_meV_per_atom": 0, "magnetic_order": "none"}, "notes_on_the_results": {"notes": ["Three bands meet at the valence top."]}, "run_times": {"this_property": ["r²SCAN single point with band energies, 3 runs (8 atoms, 54 k-points): from 5 s (bands at 14 k-points) to 28 s (bands at 157 k-points) on 4 vCPUs (AMD EPYC), summing to 41 s.", "r²SCAN single point with band energies, 3 runs (8 atoms, 54 k-points): from 9 s (bands at 195 k-points) to 26 s (bands at 320 k-points) on 16 vCPUs, summing to 48 s.", "BoltzTraP2, band interpolation and Boltzmann transport (8 atoms, 5 bands, 354 irreducible k-points): 22 s on 4 vCPUs (AMD EPYC).", "Together these used 17 vCPU-minutes."]}}